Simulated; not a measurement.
{"formula": "Na3OsO5", "space_group": "P3_121", "property": "altermagnetism and spin splitting", "method": {"name": "r²SCAN", "program": "dft", "known_error": "Its classing of a given order agreed with a second analysis for all 137 antiferromagnets in our tests, so it is as sure as the calculated order and structure."}, "notes": ["In the calculated order, spins are opposed in all of the Os–Os pairs at 5.34 Å and in none at 5.51 Å. The real crystal's pattern can be another.", "The values leave out spin–orbit coupling.", "The remaining notes are on the crystal's structure and ground state.", "The magnetic orders were compared without spin–orbit coupling, which is strong on Os, and can change which is lowest.", "r²SCAN can choose the wrong magnetic order, or give one to a crystal that really has none."], "caution": "The crystal's structure or ground state is in some doubt; see the notes after the results.", "structure": {"cell": {"a": 5.514, "c": 13.358}, "sites": [["Na", "3a", 0.2721, 0, "1/3"], ["Na", "6c", 0.0964, 0.3843, 0.919], ["Os", "3b", 0.3903, 0, "5/6"], ["O", "3b", 0.7084, 0, "5/6"], ["O", "6c", 0.1622, 0.8395, 0.9403], ["O", "6c", 0.1712, 0.6601, 0.7688]], "relaxed_in": "r²SCAN", "starting_structure": "a calculated one from the Materials Project"}, "values": {"is_altermagnet": false, "largest_spin_moment_within_a_sphere_μB": 0.35}, "ground_state": {"method": "r²SCAN", "program": "dft", "energy_above_hull_meV_per_atom": 0, "magnetic_order": "antiferromagnetic"}, "notes_on_the_results": {"notes": ["It isn't an altermagnet, since a translation takes one spin's atoms to the other's, which makes the two spins' bands the same at every k-point. None of the orders that were searched is one.", "The remaining notes are on the crystal's structure and ground state.", "Without a U, the gap in r²SCAN of a compound with moments on an open d shell can be several times too narrow."]}}